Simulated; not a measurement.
{"formula": "Ba3O2Br2", "space_group": "C2/m", "property": "relaxed structure and formation energy", "method": {"name": "r²SCAN+rVV10", "program": "dft"}, "notes": ["The hull is built from a list of measured and predicted phases of these elements, in the same method. Most of those were relaxed by a learned potential and then loosely by DFT, which in a few left the potential's cell as it was.", "A label such as Ba1 counts that element's sites, in the structure's order.", "The formation energy is relative to bcc Ba, O₂ molecules and solid Br₂.", "The gap in r²SCAN+rVV10 is typically 20 to 30% too narrow, by our tests."], "structure": {"cell": {"a": 14.256, "b": 4.216, "c": 8.317, "beta": 124.09}, "sites": [["Ba", "2a", 0, 0, 0], ["Ba", "4i", 0.1902, 0, 0.7673], ["O", "4i", 0.1957, 0, 0.0761], ["Br", "4i", 0.4339, 0, 0.6491]], "relaxed_in": "r²SCAN+rVV10", "before_relaxation": {"source": "a calculated one from the Alexandria database", "space_group": "C2/m", "cell": {"a": 14.991, "b": 4.379, "c": 8.036, "beta": 121.06}, "sites": [["Ba", "2a", 0, 0, 0], ["Ba", "4i", 0.2135, 0, 0.7742], ["O", "4i", 0.1863, 0, 0.0616], ["Br", "4i", 0.4176, 0, 0.6407]]}}, "values": {"formation_energy_eV_per_atom": -2.737, "energy_above_hull_meV_per_atom": 34, "cohesive_energy_eV_per_atom": 4.93, "band_gap_eV": 2.86, "gap_is_direct": false, "least_direct_gap_eV": 3.14, "density_g_per_cm3": 4.84, "volume_Å3_per_atom": 29.57, "magnetic_order": "none", "dimensions_of_bonding": 3, "is_polar": false, "nearest_neighbours_Å": {"Ba–O": 2.49, "Ba–Br": 3.28}, "neighbours": {"Ba1": "2 O at 2.49 Å (180° apart) and 4 Br at 3.28 Å [BaO₂Br₄ octahedron, angles 80 to 100°]", "Ba2": "3 O (1 at 2.52 and 2 at 2.53 Å), 5 Br (2 at 3.56, 2 at 3.84 and 1 at 4.11 Å) and 7 Ba at 3.86 to 4.26 Å [1 more Br at 4.81 Å]", "O": "4 Ba (1 at 2.49, 1 at 2.52 and 2 at 2.53 Å)", "Br": "7 Ba at 3.28 to 4.11 Å"}, "lowest_mixture_of_other_formulas": [{"formula": "Ba2OBr2", "space_group": "Ibam", "share_of_atoms": 0.714, "formation_energy_eV_per_atom": -2.747, "structure_is_from": "the Materials Project"}, {"formula": "BaO", "space_group": "Fm-3m", "share_of_atoms": 0.286, "formation_energy_eV_per_atom": -2.831, "structure_is_from": "the Materials Project"}], "energy_above_that_mixture_meV_per_atom": 34}, "notes_on_the_results": {"notes": ["DFT reaches this structure both by itself and after a learned potential has taken the relaxation's first steps. No distortion of lower symmetry was looked for, except any that an order of spins or orbitals brings, so the crystal may be unstable against one.", "Through its 2 O and 4 Br, Ba1 shares faces with 2 Ba, edges with 8 Ba, and corners with 8 Ba (Ba–Br–Ba 112 to 169°). Through its 3 O and 5 Br, Ba2 shares faces with 4 Ba, edges with 9 Ba, and corners with 8 Ba.", "Another structure of this formula, one from the Materials Project in space group Pnma, lies 18 meV per atom above the crystal.", "No moments survive from a start with parallel spins.", "The band gap is indirect, from the zone-boundary point k = (0.5, 0.5, 0) to the zone-boundary point k = (1, 0, 0). The least direct gap lies at Γ. Here k is in the reciprocal axes of the conventional cell."], "on_the_method": {"known_error": "On compounds with a large volume per atom in our tests, it missed measured formation enthalpies by 0.06 eV per atom and volumes by 1.7% on average. Its competing phases and elements may have used any of our builds. Put on one zero, their energies agreed within 0.13 meV per atom in nine of ten, but about one magnetic run in fifty ended in another state."}}, "run_times": {"relaxation_and_ground_state": ["The learned potential PET-MAD, first guess at the structure, which DFT may not use (7 atoms): 13 s on 4 vCPUs (AMD EPYC).", "r²SCAN+rVV10 single point, 3 runs (7 atoms): from 14 s (200 k-points) to 32 s (48 k-points, spin-polarised) on 4 vCPUs (Intel Xeon), summing to 77 s.", "r²SCAN+rVV10 relaxation, 3 runs (7 atoms): from 12 s (36 k-points, 2 steps) to 15 s (36 k-points, 6 steps) on 4 vCPUs (Intel Xeon), summing to 41 s.", "r²SCAN+rVV10 single point with band energies, 2 runs (7 atoms, 48 k-points): 10 s (bands at 40 k-points) and 36 s (bands at 93 k-points) on 4 vCPUs (Intel Xeon).", "Together these used 12 vCPU-minutes."]}}